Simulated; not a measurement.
{"formula": "RbBH4", "space_group": "F-43m", "property": "relaxed structure and ground state", "method": {"name": "revPBE", "program": "dft", "in_general": "The crystal is relaxed with density functional theory in a plane-wave PAW code, using revPBE, a GGA functional, with spin. DFT starts from a learned potential's guess (PET-MAD or PET-OMat) where that lies near the starting structure, and from the starting structure too where the guess goes far. A few collinear magnetic orders are tried wherever a moment survives, and the relaxation keeps the starting symmetry unless such an order lowers it. All this is at 0 K, for perfectly ordered crystals, without zero-point energy, spin–orbit coupling, a Hubbard U or long-range dispersion forces.", "caveats": ["At room temperature it is cubic, with its BH₄ ions oriented at random. This is an ordered cubic model, in which they all have the same orientation."]}, "structure": {"cell": {"a": 7.261}, "sites": [["Rb", "4a", 0, 0, 0], ["B", "4b", 0.5, 0.5, 0.5], ["H", "16e", 0.4019, 0.4019, 0.4019]], "relaxed_in": "revPBE", "starting_structure": "a calculated one from the Materials Project", "before_relaxation": {"space_group": "F-43m", "cell": {"a": 6.906}, "sites": [["Rb", "4a", 0, 0, 0], ["B", "4b", 0.5, 0.5, 0.5], ["H", "16e", 0.3976, 0.3976, 0.3976]]}}, "values": {"volume_Å3_per_atom": 15.95, "density_g_per_cm3": 1.74, "formation_energy_eV_per_atom": -0.362, "band_gap_eV": 6.08, "least_direct_gap_eV": 6.08, "magnetic_order": "none"}, "notes_on_the_results": {"notes": ["Relaxed RbBH₄: space group F-43m, 6 atoms in the primitive cell, 15.95 Å³ per atom, 1.74 g/cm³", "Neighbours: Rb has 12 H at 3.09 Å. B has 4 H at 1.23 Å. H has 1 B at 1.23 Å and 3 Rb at 3.09 Å.", "Formation energy: −0.362 eV per atom, from bcc Rb (space group Im-3m), α-rhombohedral B (space group R-3m) and H₂ molecules.", "Magnetism: no moments survive from a start with parallel spins.", "Band gap (revPBE): 6.08 eV, direct, at Γ."]}, "run_times": {"this_calculation": ["The learned potential PET-MAD, first guess at the structure, which DFT may not use (6 atoms): 17 s on 4 vCPUs (Intel Xeon).", "revPBE single point (6 atoms, 5×5×5 k-mesh, spin-polarised): 5 s on 4 vCPUs (Intel Xeon).", "revPBE relaxation, 3 runs (6 atoms): from 5 s (5×5×5 k-mesh, 6 steps) to 5 s (432 k-points, 2 steps) on 4 vCPUs (Intel Xeon), summing to 15 s.", "revPBE single point with band energies, 2 runs (6 atoms, 5×5×5 k-mesh): 4 s (bands at 29 k-points) and 4 s (bands at 2 k-points) on 4 vCPUs (Intel Xeon).", "Together these used 3.0 vCPU-minutes."]}}